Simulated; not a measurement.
{"material": "amorphous SiO₂/largely crystalline HfO₂ with an oxide layer of 50% Be and 50% In", "family": "dipole layers between amorphous silica and largely crystalline hafnia", "design": {"dopant": "Be", "codopant": "In", "share": 50}, "added_cations_1e14_per_cm2": {"Be": 3.63, "In": 3.63}, "method": "Learned potentials made this structure. NEP89 quenched the two films, and PET-MAD relaxed them, and then, with every mass set to 25 u, melted the middle of the stack at 5000 K, held it at 3200 K for 4.5 ps, cooled it to 1400 K in 9 ps and then to 100 K, and relaxed it. r²SCAN at 500 eV (PAW, Γ point, dipole correction) then relaxed it for up to 12 steps, towards 0.12 eV/Å. Atoms tagged 0 stayed where the potentials put them, and those tagged 2 moved as one body. The undoped stacks' and crystalline oxides' values were calculated beforehand in the DFT code, with the same PAW files. A threshold shift is the vacuum step of a blank, which is the same stack with a layer of HfO₂, less this stack's.", "check_against_measurements": "This method missed its check: for six elements, differences between mean shifts were 0.32 V off, where 0.25 was allowed and predicting no change gives 0.44. That supports a large change's direction, and not its size. The other quantities are unchecked. No measured shift was compared for Be. No measured shift was compared for In.", "limits": "There is no silicon channel, gate metal or fixed charge, and the layer was put at the interface by hand. The potentials have no explicit long-range electrostatics. PET-MAD's energies favour large dipoles more than r²SCAN's do, so it probably exaggerates differences between layers. The slab's free faces can set its gap. The melt's height is fixed by an assumed volume for each oxide, which the added thickness mostly repeats.", "note": "This is one small glass. Its step scatters from glass to glass by 0.6 to 1.2 V, depending on the layer, so only the mean of many is a prediction. A state's shares are as the DFT code divides it among the atoms, and another division would give other shares.", "zero_of_the_shifts": "The blank only adds HfO₂ to HfO₂, which should shift nothing, yet its vacuum step lies 0.26 ± 0.05 V from that of the stack with no layer, for an unknown cause. So the zero of these shifts is unsure by about that much, and those from the blank were mostly more negative than the measured ones. This layer's mean shift is negative from the blank and positive from the stack with no layer, so the calculation doesn't show which way it moves a threshold.", "threshold_shift_of_all_cells_V": {"mean": -0.078, "standard_error": 0.077, "cells": 125, "mean_from_the_stack_with_no_layer": 0.182}, "r2SCAN": {"vacuum_step_hafnia_less_silica_eV": -0.826, "slab_gap_eV": 2.711, "highest_filled_state_shares": {"O": 0.95, "Si": 0.0, "Hf": 0.05, "In": 0.0, "Be": 0.0}, "lowest_empty_state_shares": {"O": 0.51, "Si": 0.03, "Hf": 0.03, "In": 0.42, "Be": 0.01}, "threshold_shift_V": -0.818, "largest_force_left_eV_per_angstrom": 0.057, "dopants": {"Be": {"effective_coordination_number": 3.16, "oxygen_bond_angstrom": 1.575, "share_of_its_oxygens_on_Si": 0.4, "share_of_its_oxygens_on_Hf": 0.5}, "In": {"effective_coordination_number": 4.43, "oxygen_bond_angstrom": 2.12, "share_of_its_oxygens_on_Si": 0.2, "share_of_its_oxygens_on_Hf": 0.73}}, "Si_O_Si_bridges": 44, "oxygens_on_one_Si": 8, "O_O_bonds": 0}, "structure_from_the_learned_potentials": {"cell_angstrom": [10.5, 10.5, 28.0], "elements": "O Si Si O O Si Si O O Si O O Si O O O O O Si O O O O O O O O O Si O O Si O O O Si Si O O O Si O O O Si O O Si O O Si Si Si O Si O O O O Si O O Si Si Si O Si Si O O O O O O Hf O Hf Hf O O O O Hf Hf O Hf O O O O O O Hf Hf O O Hf Hf O O Hf O O Hf Hf O O O O Hf Hf O O Hf O O Hf O O O O O Hf O O Hf O Hf O Hf O O O O Hf O O O Hf O O O O Hf O O In O O In Be O O O In Be O O In Be Be O", "tags": "011101000001011010001111010101010000000011110111101000111001010111011001112211222121221112221211221122122221111211211122121212111222221211221121111111111111111111", "positions_angstrom": [[0.079, 10.281, 7.528], [6.392, 3.684, 14.164], [7.09, 5.859, 10.669], [1.119, 3.617, 9.709], [1.404, 2.57, 7.324], [6.698, 3.142, 9.062], [5.028, 10.358, 6.892], [2.867, 2.865, 5.214], [10.083, 4.404, 7.548], [9.795, 4.608, 5.936], [2.537, 8.238, 8.296], [7.295, 3.382, 12.83], [1.362, 2.436, 5.703], [8.964, 8.796, 11.247], [4.034, 0.338, 10.549], [9.0, 10.304, 5.369], [7.312, 7.197, 9.772], [5.268, 10.115, 8.471], [1.043, 3.939, 8.124], [8.203, 4.44, 5.585], [8.525, 9.171, 8.78], [5.629, 6.108, 11.386], [0.863, 2.254, 12.01], [0.754, 8.996, 9.966], [4.459, 1.349, 6.589], [8.126, 0.854, 12.49], [0.972, 0.906, 5.312], [4.409, 8.187, 10.166], [0.024, 10.211, 5.89], [1.655, 4.772, 12.061], [4.045, 9.175, 6.359], [4.518, 1.899, 10.724], [6.815, 3.069, 7.368], [0.403, 8.743, 5.369], [2.076, 5.134, 7.729], [9.358, 0.05, 8.58], [3.682, 5.298, 7.951], [0.218, 3.483, 5.176], [10.279, 6.094, 5.486], [7.656, 1.917, 5.249], [4.303, 6.664, 10.673], [0.626, 7.307, 12.641], [7.236, 7.118, 15.028], [3.279, 2.873, 11.191], [0.621, 7.326, 6.109], [3.929, 5.574, 9.529], [5.658, 1.754, 11.836], [5.02, 9.668, 9.983], [6.522, 9.579, 10.628], [2.228, 7.192, 5.899], [10.271, 9.783, 10.977], [4.264, 2.882, 6.06], [7.805, 0.562, 6.114], [8.265, 0.832, 7.659], [7.274, 2.046, 11.843], [5.196, 2.551, 9.393], [6.916, 4.689, 9.548], [6.435, 10.212, 6.11], [4.238, 3.925, 7.317], [1.522, 6.433, 11.648], [4.31, 6.599, 7.198], [1.194, 6.54, 10.056], [3.308, 7.849, 6.908], [1.682, 3.304, 11.192], [1.132, 7.787, 8.976], [9.825, 0.559, 10.037], [7.058, 3.302, 5.797], [7.784, 8.683, 10.11], [3.154, 6.685, 11.841], [5.545, 3.432, 5.18], [0.199, 7.421, 7.694], [7.614, 2.364, 10.227], [8.497, 8.834, 17.564], [1.278, 8.823, 14.742], [4.182, 3.722, 21.298], [0.3, 3.725, 22.773], [4.039, 8.901, 18.328], [1.197, 6.861, 15.484], [5.598, 5.477, 20.816], [3.068, 5.472, 21.01], [2.742, 0.221, 22.821], [6.702, 3.626, 18.671], [6.846, 1.971, 22.399], [0.361, 5.37, 18.648], [8.319, 5.473, 21.011], [6.847, 8.971, 22.399], [9.784, 0.313, 19.229], [0.027, 10.496, 16.948], [1.274, 1.194, 14.427], [7.991, 7.221, 22.823], [5.551, 3.725, 22.771], [5.595, 1.975, 20.813], [2.952, 3.841, 17.258], [1.597, 8.97, 22.4], [1.655, 2.017, 16.822], [9.563, 3.721, 19.114], [1.596, 5.471, 22.401], [4.183, 7.222, 21.3], [9.893, 7.144, 19.224], [9.553, 5.275, 17.117], [1.596, 1.971, 22.399], [0.301, 0.225, 22.772], [0.152, 7.702, 16.915], [9.434, 3.722, 21.299], [9.433, 7.224, 21.299], [0.3, 7.227, 22.775], [0.346, 1.976, 20.815], [4.397, 2.337, 16.989], [4.999, 8.341, 16.781], [8.595, 7.075, 16.567], [5.532, 5.444, 18.672], [3.069, 8.971, 21.011], [9.176, 2.21, 17.089], [8.118, 3.907, 17.311], [7.992, 0.221, 22.821], [1.533, 3.637, 18.722], [5.408, 1.014, 15.676], [4.218, 3.78, 19.129], [2.741, 7.219, 22.823], [3.068, 1.974, 21.01], [9.864, 6.422, 14.851], [8.318, 8.973, 21.011], [1.778, 10.341, 15.949], [2.742, 3.721, 22.824], [3.135, 6.566, 14.756], [9.432, 0.223, 21.298], [2.105, 9.233, 17.867], [5.396, 2.008, 18.701], [3.746, 0.005, 15.698], [4.182, 0.223, 21.298], [5.55, 0.226, 22.772], [0.348, 5.477, 20.816], [8.319, 1.973, 21.009], [5.55, 7.225, 22.774], [10.475, 8.995, 18.506], [0.347, 8.975, 20.815], [7.239, 0.2, 14.947], [4.531, 5.212, 16.951], [6.847, 5.471, 22.4], [5.597, 8.975, 20.816], [4.327, 7.106, 19.183], [6.568, 1.018, 17.403], [7.992, 3.721, 22.823], [0.183, 2.015, 18.433], [1.776, 5.638, 17.147], [5.4, 5.016, 13.997], [8.625, 7.13, 13.324], [7.297, 3.862, 15.498], [7.162, 6.008, 17.64], [8.411, 0.217, 16.687], [0.88, 1.08, 12.938], [4.402, 0.238, 19.129], [5.335, 2.47, 14.383], [2.419, 3.72, 15.126], [3.359, 4.826, 13.659], [8.152, 10.368, 13.686], [8.211, 5.846, 11.811], [0.516, 10.132, 12.372], [5.201, 6.69, 15.536], [1.647, 2.414, 15.279], [0.256, 8.93, 13.499], [9.166, 9.103, 13.863]]}, "structure_after_r2SCAN": {"cell_angstrom": [10.5, 10.5, 28.0], "elements": "O Si Si O O Si Si O O Si O O Si O O O O O Si O O O O O O O O O Si O O Si O O O Si Si O O O Si O O O Si O O Si O O Si Si Si O Si O O O O Si O O Si Si Si O Si Si O O O O O O Hf O Hf Hf O O O O Hf Hf O Hf O O O O O O Hf Hf O O Hf Hf O O Hf O O Hf Hf O O O O Hf Hf O O Hf O O Hf O O O O O Hf O O Hf O Hf O Hf O O O O Hf O O O Hf O O O O Hf O O In O O In Be O O O In Be O O In Be Be O", "tags": "011101000001011010001111010101010000000011110111101000111001010111011001112211222121221112221211221122122221111211211122121212111222221211221121111111111111111111", "positions_angstrom": [[0.079, 10.281, 7.528], [6.43, 3.479, 14.029], [7.1, 5.827, 10.596], [1.146, 3.566, 9.691], [1.404, 2.57, 7.324], [6.685, 3.093, 9.038], [5.028, 10.358, 6.892], [2.867, 2.865, 5.214], [10.083, 4.404, 7.548], [9.795, 4.608, 5.936], [2.537, 8.238, 8.296], [7.392, 3.221, 12.73], [1.362, 2.436, 5.703], [8.944, 8.708, 11.176], [4.008, 0.294, 10.535], [9.0, 10.304, 5.369], [7.322, 7.14, 9.658], [5.268, 10.115, 8.471], [1.043, 3.939, 8.124], [8.203, 4.44, 5.585], [8.508, 9.171, 8.733], [5.676, 6.146, 11.356], [0.922, 2.123, 11.948], [0.738, 8.946, 9.938], [4.459, 1.349, 6.589], [8.19, 0.694, 12.343], [0.972, 0.906, 5.312], [4.375, 8.16, 10.132], [0.024, 10.211, 5.89], [1.66, 4.685, 12.017], [4.045, 9.175, 6.359], [4.533, 1.84, 10.699], [6.815, 3.069, 7.368], [0.403, 8.743, 5.369], [2.076, 5.134, 7.729], [9.358, 0.05, 8.58], [3.682, 5.298, 7.951], [0.218, 3.483, 5.176], [10.279, 6.094, 5.486], [7.656, 1.917, 5.249], [4.319, 6.642, 10.658], [0.61, 7.189, 12.561], [7.277, 6.892, 14.897], [3.33, 2.846, 11.22], [0.621, 7.326, 6.109], [3.965, 5.536, 9.521], [5.724, 1.63, 11.738], [5.002, 9.629, 9.968], [6.506, 9.495, 10.596], [2.228, 7.192, 5.899], [10.242, 9.706, 10.945], [4.264, 2.882, 6.06], [7.805, 0.562, 6.114], [8.265, 0.832, 7.659], [7.341, 1.908, 11.735], [5.182, 2.511, 9.367], [6.873, 4.629, 9.53], [6.435, 10.212, 6.11], [4.238, 3.925, 7.317], [1.55, 6.336, 11.596], [4.31, 6.599, 7.198], [1.218, 6.475, 10.006], [3.308, 7.849, 6.908], [1.703, 3.225, 11.166], [1.144, 7.747, 8.968], [9.833, 0.516, 10.04], [7.058, 3.302, 5.797], [7.768, 8.624, 10.038], [3.158, 6.624, 11.791], [5.545, 3.432, 5.18], [0.199, 7.421, 7.694], [7.641, 2.277, 10.126], [8.526, 8.565, 17.386], [1.323, 8.579, 14.632], [4.161, 3.401, 21.093], [0.279, 3.403, 22.567], [4.072, 8.592, 18.2], [1.229, 6.601, 15.331], [5.576, 5.156, 20.61], [3.047, 5.15, 20.805], [2.721, -0.101, 22.615], [6.702, 3.331, 18.495], [6.824, 1.65, 22.193], [0.361, 5.066, 18.459], [8.298, 5.151, 20.805], [6.825, 8.649, 22.193], [9.754, 0.014, 19.035], [0.065, 10.21, 16.788], [1.294, 0.956, 14.323], [7.97, 6.899, 22.617], [5.53, 3.404, 22.565], [5.574, 1.653, 20.608], [2.971, 3.558, 17.116], [1.576, 8.648, 22.195], [1.716, 1.714, 16.699], [9.553, 3.404, 18.919], [1.575, 5.149, 22.196], [4.162, 6.901, 21.094], [9.854, 6.836, 19.011], [9.572, 4.966, 16.931], [1.575, 1.65, 22.193], [0.28, -0.097, 22.566], [0.189, 7.407, 16.768], [9.412, 3.4, 21.093], [9.412, 6.902, 21.093], [0.279, 6.905, 22.569], [0.325, 1.654, 20.61], [4.429, 2.051, 16.795], [5.011, 8.096, 16.627], [8.627, 6.782, 16.443], [5.548, 5.132, 18.482], [3.048, 8.65, 20.805], [9.211, 1.918, 16.875], [8.151, 3.598, 17.168], [7.971, -0.101, 22.616], [1.522, 3.343, 18.556], [5.433, 0.78, 15.476], [4.21, 3.473, 18.929], [2.72, 6.897, 22.618], [3.047, 1.652, 20.804], [9.897, 6.152, 14.708], [8.297, 8.651, 20.805], [1.857, 10.089, 15.818], [2.721, 3.4, 22.619], [3.165, 6.299, 14.607], [9.411, -0.099, 21.092], [2.148, 8.949, 17.698], [5.417, 1.7, 18.502], [3.802, -0.254, 15.414], [4.16, -0.099, 21.092], [5.529, -0.095, 22.566], [0.326, 5.155, 20.611], [8.297, 1.652, 20.803], [5.529, 6.904, 22.568], [10.491, 8.703, 18.334], [0.326, 8.654, 20.609], [7.259, -0.01, 14.749], [4.559, 4.915, 16.756], [6.826, 5.149, 22.195], [5.576, 8.654, 20.61], [4.32, 6.772, 18.988], [6.602, 0.729, 17.219], [7.971, 3.399, 22.618], [0.192, 1.702, 18.256], [1.795, 5.35, 16.992], [5.455, 4.809, 13.832], [8.683, 6.966, 13.232], [7.314, 3.619, 15.369], [7.179, 5.726, 17.482], [8.45, -0.072, 16.482], [0.92, 0.925, 12.853], [4.389, -0.045, 18.936], [5.357, 2.275, 14.211], [2.43, 3.446, 14.995], [3.419, 4.526, 13.581], [8.204, 10.186, 13.534], [8.263, 5.749, 11.678], [0.528, 9.997, 12.318], [5.233, 6.451, 15.388], [1.676, 2.144, 15.175], [0.301, 8.749, 13.412], [9.212, 8.939, 13.778]]}, "run_times": ["melt and quench of 2 cells with the learned potential PET-MAD, 64 runs (162 atoms): 2,107 to 5,176 s each on 4 vCPUs (AMD EPYC, Intel Xeon).", "r²SCAN relaxation, 128 runs (162 atoms): 114 to 849 s each on 16 vCPUs (AMD EPYC, Intel Xeon).", "HSE06 single point, 4 runs (162 atoms): 663 to 802 s each on 16 vCPUs (Intel Xeon)."]}